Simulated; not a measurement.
{"formula": "MnGa4", "space_group": "Im-3m", "property": "plasma frequency and Fermi velocity", "method": {"name": "r²SCAN", "program": "The DFT code and BoltzTraP2 26.3.1", "known_error": "In our tests on 28 metals, its plasma frequencies missed the measured ones by 13% in the median and were mostly too high, most of all in the magnets Fe and FeSn, at 1.7 and 2.6 times the measured."}, "notes": ["BoltzTraP2 interpolated the bands from 140 irreducible k-points. The sums over the Fermi surface are at 300 K, without spin–orbit coupling. The plasma frequency is Drude's, unscreened. All electrons are taken to have one mean free path λ, which isn't calculated. Correlations that make electrons heavier are left out.", "These are the figures of the magnetic order that is given, and can change much with that order.", "The remaining notes are on the crystal's structure and ground state.", "r²SCAN can give a metal moments that are too large, or that the real one lacks, and can choose the wrong order."], "structure": {"cell": {"a": 5.568}, "sites": [["Mn", "2a", 0, 0, 0], ["Ga", "8c", 0.25, 0.25, 0.25]], "relaxed_in": "r²SCAN", "starting_structure": "a calculated one from the Materials Project"}, "values": {"plasma_frequency_eV": 4.16, "rms_fermi_velocity_1e5_m_per_s": 7.2, "resistivity_times_mean_free_path_1e-16_ohm_m2": 20.6}, "ground_state": {"method": "r²SCAN", "program": "dft", "energy_above_hull_meV_per_atom": 0, "magnetic_order": "antiferromagnetic"}, "run_times": {"this_property": ["r²SCAN single point with band energies (10 atoms, 500 k-points, bands at 28 k-points, spin-polarised): 62 s on 4 vCPUs (AMD EPYC).", "r²SCAN single point with band energies, 4 runs (10 atoms, 500 k-points, spin-polarised): from 13 s (bands at 140 k-points) to 20 s (bands at 320 k-points) on 16 vCPUs (AMD EPYC), summing to 67 s.", "BoltzTraP2, band interpolation and Boltzmann transport, 3 runs (10 atoms): from 7 s (10 bands, 140 irreducible k-points) to 8 s (8 bands, 60 irreducible k-points) on 4 vCPUs (Intel Xeon), summing to 23 s.", "Together these used 24 vCPU-minutes."]}}